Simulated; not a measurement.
{"formula": "CsHgGa2I8", "space_group": "P-3", "property": "band gap", "method": {"name": "HSE06, without phonons or spin–orbit coupling, but for the values that name the coupling", "program": "dft", "known_error": "We have no test on such magnets, and in our tests on 44 magnetic insulators of 3d metals HSE06 missed the measured gap by 0.7 eV on average."}, "notes": ["Whether the gap is direct is judged in the zone of the magnetic cell, which is twice as large as the crystal's primitive cell and folds its bands.", "That is with the moments along c, and is only an estimate, since a magnet's band edges may be other states in the two methods.", "The remaining notes are on the crystal's structure and ground state.", "r²SCAN+rVV10 can choose the wrong magnetic order, or give one to a crystal that really has none."], "caution": "The crystal's structure or ground state is in some doubt; see the notes after the results.", "structure": {"cell": {"a": 7.355, "c": 10.684}, "sites": [["Cs", "1a", 0, 0, 0], ["Hg", "1b", 0, 0, 0.5], ["Ga", "2d", "1/3", "2/3", 0.2395], ["I", "2d", "1/3", "2/3", 0.0005], ["I", "6g", -0.0059, 0.3446, 0.3161]], "relaxed_in": "r²SCAN+rVV10", "starting_structure": "a calculated one from the Alexandria database"}, "values": {"band_gap_eV": 0.53, "gap_type": "indirect", "least_direct_gap_eV": 0.72, "band_gap_with_spin_orbit_eV": 0.51, "sizes_of_the_largest_moments_within_atomic_spheres_μB": {"Hg": 0.36}}, "ground_state": {"method": "r²SCAN+rVV10", "program": "dft", "energy_above_hull_meV_per_atom": 64, "band_gap_eV": 0.17, "band_gap_with_spin_orbit_eV": 0.15, "magnetic_order": "antiferromagnetic", "kind_of_order_is_decided_in_this_method": false}, "notes_on_the_results": {"notes": ["The gap with spin–orbit coupling is HSE06's, less the 0.02 eV that the coupling takes from the gap in r²SCAN+rVV10 on this structure.", "The coupling changes the ground state's gap by at most a third, and on average narrows its direct gaps by under a third of the least one, so the bands are taken not to be inverted by it.", "The remaining notes are on the crystal's structure and ground state.", "The ground state's band edges weren't searched for again with spin–orbit coupling, so its gap with that may be too wide."]}, "run_times": {"this_property": ["HSE06 single point with band energies, 4 runs (24 atoms, 9 k-points, spin-polarised): from 3.2 min (bands at 6 k-points) to 12 min (bands at 21 k-points) on 32 vCPUs (Intel Xeon), summing to 23 min."]}}